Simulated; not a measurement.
{"formula": "SrPdCu", "space_group": "Imma", "property": "plasma frequency and Fermi velocity", "method": {"name": "r²SCAN", "program": "The DFT code and BoltzTraP2 26.3.1", "known_error": "In our tests on 28 metals, its plasma frequencies missed the measured ones by 13% in the median and were mostly too high, most of all in the magnets Fe and FeSn, at 1.7 and 2.6 times the measured."}, "notes": ["BoltzTraP2 interpolated the bands from 268 irreducible k-points. The sums over the Fermi surface are at 300 K, without spin–orbit coupling. The plasma frequency is Drude's, unscreened. All electrons are taken to have one mean free path λ, which isn't calculated. Correlations that make electrons heavier are left out."], "structure": {"cell": {"a": 5.289, "b": 5.71, "c": 7.712}, "sites": [["Sr", "4e", 0, 0.25, 0.6229], ["Pd", "4a", 0, 0, 0], ["Cu", "4c", 0.25, 0.25, 0.25]], "relaxed_in": "r²SCAN", "starting_structure": "a calculated one from the Alexandria database"}, "values": {"plasma_frequency_eV": 3.73, "rms_fermi_velocity_1e5_m_per_s": 6.45, "resistivity_times_mean_free_path_1e-16_ohm_m2": 24.3, "lowest_plasma_frequency_eV": 3.62, "highest_plasma_frequency_eV": 3.89, "resistivity_times_mean_free_path_along_best_axis_1e-16_ohm_m2": 23.0, "resistivity_times_mean_free_path_along_worst_axis_1e-16_ohm_m2": 25.3}, "ground_state": {"method": "r²SCAN", "program": "dft", "energy_above_hull_meV_per_atom": 45, "magnetic_order": "none"}, "notes_on_the_results": {"notes": ["The plasma frequency is 3.89 eV along a, 3.68 along c and 3.62 along b, with a root mean square of 3.73. On their own k-mesh, these sums have 0.25 states per eV and atom at the Fermi level.", "The resistivity times λ is 23.0 × 10⁻¹⁶ Ω m² along a, 24.9 along c and 25.3 along b, with a harmonic mean of 24.3."]}, "run_times": {"this_property": ["r²SCAN single point with band energies, 2 runs (6 atoms, 384 k-points): 24 s (bands at 106 k-points) and 39 s (bands at 268 k-points) on 4 vCPUs (Intel Xeon).", "r²SCAN single point with band energies (6 atoms, 384 k-points, bands at 320 k-points): 10 s on 16 vCPUs (Intel Xeon).", "BoltzTraP2, band interpolation and Boltzmann transport, 2 runs (6 atoms, 5 bands): 7 s (106 irreducible k-points) and 11 s (268 irreducible k-points) on 4 vCPUs (Intel Xeon).", "Together these used 8.1 vCPU-minutes."]}}